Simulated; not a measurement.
{"formula": "Ca5SeS4", "space_group": "C2/m", "property": "point defect", "of": {"defect": "interstitial Ca"}, "method": {"name": "r²SCAN supercell at one k-point, searched from several starting structures in PBEsol, corrected for its size, and set against HSE06's band edges", "program": "VASP 6.6.1, with our DFT code for the band edges and the permittivity, and pydefect 0.10.1 for the correction"}, "notes": ["Charges from +2 to 0 were calculated, in a supercell of 50 atoms whose images lie 10.0 Å apart. There, at one mean-value k-point, away from Γ, VASP relaxed six defect structures with PBEsol, and then, with r²SCAN, the best at each charge that the defect held. A relaxation stops, often at its first step in the second functional, once it is predicted to gain under 4 meV more in the first or 8 meV in the second, and that gain is counted. One that runs out of steps may have up to 50 meV left. The size correction (after Kumagai and Oba) uses a static permittivity of 10.9 to 11.0 by axis.", "Only its likeliest places were calculated, so a lower one may have been missed. Only the nearest neighbours are listed, so longer bonds may be left out. HSE06 often makes so wide a gap too narrow, by a few tenths of an eV or, in the widest, by over 2 eV, so levels may lie further from one edge or both than is given, and one just inside the true gap may be missed. The edges' error also passes into the formation energies of charged states, and of those with a shallow or localised carrier.", "The remaining notes are on the crystal's structure and ground state.", "The gap in r²SCAN is typically 20 to 30% too narrow, by our tests."], "caution": "Some of these results are doubtful; see the notes after them.", "structure": {"cell": {"a": 13.471, "b": 4.06, "c": 9.952, "beta": 119.5}, "sites": [["Ca", "2a", 0, 0, 0], ["Ca", "4i", 0.2022, 0, 0.805], ["Ca", "4i", 0.3968, 0, 0.6038], ["Se", "2c", 0, 0, 0.5], ["S", "4i", 0.2004, 0, 0.298], ["S", "4i", 0.4006, 0, 0.0993]], "relaxed_in": "r²SCAN", "starting_structure": "a calculated one from the Alexandria database"}, "values": {"host_band_gap_eV": 3.23, "stable_charges": [2, 1, 0], "further_charges_may_be_stable": true, "transition_levels": [{"charges": "+2/+1", "above_valence_band_eV": 3.04, "below_conduction_band_eV": 0.19, "kind": "shallow donor"}, {"charges": "+1/0", "above_valence_band_eV": 3.18, "below_conduction_band_eV": 0.05, "kind": "shallow donor"}], "formation_energy_with_fermi_level_at_valence_band_top_eV": {"+2": -1.19, "+1": 1.85, "0": 5.04}, "formation_energy_with_fermi_level_in_mid_gap_eV": 2.04, "growth_for_these_energies": {"favours_the_defect": "most", "chemical_potentials_from_elements_at_0_K_eV": {"Ca": 0.0}, "in_equilibrium_with": ["the phases into which the crystal would decompose, in its place", "elemental Ca"]}, "opposite_growth": {"chemical_potentials_from_elements_at_0_K_eV": {"Ca": -4.65}, "in_equilibrium_with": ["the phases into which the crystal would decompose, in its place", "elemental Se", "solid CaSe from the Materials Project"], "adds_to_formation_energy_eV": 4.65}}, "ground_state": {"method": "r²SCAN", "program": "our DFT code", "energy_above_hull_meV_per_atom": 6, "magnetic_order": "none"}, "notes_on_the_results": {"notes": ["Aligned by the mean electrostatic potential, HSE06's valence-band top lies 0.36 eV below r²SCAN's, and its conduction-band bottom 0.21 eV above r²SCAN's, whose gap is 2.66 eV with the supercell's settings. Unless it is said below, a deep level stays put while those edges move, so its depth changes by that edge's shift.", "The level (+2/+1) is shallow: no deeper state of its electron was found by a search that began in PBEsol, and a hydrogen-like model with a calculated band mass of 0.42 free-electron masses binds it by roughly 0.19 eV. The level (+1/0) is shallow: no deeper state of its electron was found by a search that began in PBEsol, and a hydrogen-like model with a calculated band mass of 0.42 free-electron masses binds it by roughly 0.048 eV.", "At a charge of +2, it has 2 S at 2.53 Å, 2 Se at 2.62 Å and 4 Ca at 2.90 to 3.02 Å.", "These energies put the crystal 6 meV per atom above its competing phases of other formulas, which is within the functional's error, so it is taken as level with them, which narrows the chemical potentials' range or fixes them.", "No run was made at a negative charge, since the search stops where PBEsol shows no level of the defect's own for more electrons, so such a state isn't ruled out.", "With the Fermi level less than 0.59 eV above the valence-band top its energy is below zero, so it would form until it had pushed the Fermi level back."], "on_the_method": {"known_error": "This sort of defect wasn't checked systematically, but donors' levels deeper than 0.1 eV were 0.4 eV from measured ones on average, and anion vacancies' 0.6 eV; formation energies were 0.5 eV off for Schottky and Frenkel pairs, nearly all in halides, and a like calculation of neutral oxygen vacancies was 0.8 eV off."}}, "run_times": {"this_property": ["Our DFT code, r²SCAN single point (10 atoms, 48 k-points): 5 s on 4 vCPUs (AMD EPYC).", "Our DFT code, HSE06 single point with band energies (10 atoms, 54 k-points, bands at 2 k-points): 95 s on 16 vCPUs (AMD EPYC).", "Our DFT code, r²SCAN single point with band energies (10 atoms, 108 k-points, bands at 4 k-points): 15 s on 4 vCPUs (AMD EPYC).", "Our DFT code, r²SCAN DFPT Γ-point phonons, permittivity and Born charges with their ground state (10 atoms, 48 k-points, further k-points of its own for the field's response): 38 s on 16 vCPUs (AMD EPYC).", "pydefect, finite-size charge corrections, 5 runs: 2 to 3 s each on 4 vCPUs (Intel Xeon), summing to 11 s.", "Its runs, timed or not, include those on the perfect crystal, and any on an element, but not those behind its hull of competing phases."]}}